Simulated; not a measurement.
{"formula": "Sn4SeS3", "space_group": "Pm", "property": "phonon spectrum", "method": {"name": "harmonic phonons by finite displacements in r²SCAN+rVV10", "program": "The DFT code for the forces and phonopy 4.13 for the interpolation, with our own scripts for the force constants and sums", "known_error": "In our tests of r²SCAN on insulators without moments, the highest optical frequency at Γ, without any longitudinal shift, was typically 1.3% from the measured one (91 crystals) and the entropy at 298 K 1.2% (62), with nine in ten within about 6 and 4%, but one soft polar mode was 30% too low."}, "notes": ["The force constants are from frozen waves at 8 distinct wavevectors, on a superlattice that is at least 7 Å across.", "The LO–TO splitting is from Born charges and ε∞ found by perturbation theory with r²SCAN.", "The optical frequencies at Γ are without the shift of the longitudinal modes.", "The sums over the modes are given whether or not the crystal survives to each temperature, and leave out anharmonicity and thermal expansion.", "An instability between the calculated wavevectors could be missed, as could a weak one to a uniform strain.", "The Debye temperature is that of a Debye spectrum with the same mean frequency, and can lie far from the usual one, which rests on the sound waves.", "The dispersion's lines are in the reciprocal axes of the conventional cell, and run from Γ up to the wave that doubles the primitive cell. A point with * is interpolated, which is least sure for the lowest branches, and can make a real mode imaginary. At ζ = 0 the longitudinal modes have their shift for that direction. On a superlattice under 10 Å across, a low mode with * can be off by half or more, as one was in our test of HfVGe. Here the interpolation may well make the lowest modes too soft.", "A negative frequency is an imaginary one.", "Wavevectors q are in the reciprocal axes of the conventional cell.", "The values leave out spin–orbit coupling."], "caution": "Some of these results are doubtful; see the notes after them.", "structure": {"cell": {"a": 4.498, "b": 3.996, "c": 11.243, "beta": 90.02}, "sites": [["Sn", "1a", 0, 0, 0], ["Sn", "1a", 0.2268, 0, 0.5114], ["Sn", "1b", 0.4645, 0.5, 0.2675], ["Sn", "1b", 0.7296, 0.5, 0.7713], ["Se", "1a", 0.8785, 0, 0.2418], ["S", "1a", 0.3499, 0, 0.7413], ["S", "1b", 0.3758, 0.5, 0.0357], ["S", "1b", 0.8476, 0.5, 0.543]], "relaxed_in": "r²SCAN+rVV10", "starting_structure": "a calculated one from the Open Quantum Materials Database"}, "values": {"has_imaginary_modes": false, "highest_frequency_cm-1": 293, "optical_frequencies_at_gamma_cm-1": [40, 45, 58, 58, 69, 70, 84, 90, 97, 133, 145, 154, 174, 194, 198, 206, 209, 226, 233, 234, 281], "highest_longitudinal_frequency_at_gamma_cm-1": 293, "frequencies_at_zone_boundary_cm-1": {"q = (0, 0, 1/2)": [27, 28, 30, 32, 40, 43, 62, 67, 76, 82, 89, 96, 133, 153, 163, 174, 195, 199, 208, 221, 231, 234, 266, 293], "q = (1/2, 0, 0)": [41, 44, 55, 56, 57, 63, 63, 64, 88, 90, 103, 103, 146, 154, 180, 204, 210, 210, 211, 214, 224, 255, 268, 277], "q = (1/2, 0, 1/2)": [44, 48, 50, 54, 56, 56, 63, 64, 91, 95, 101, 103, 150, 154, 178, 208, 210, 211, 214, 214, 221, 253, 270, 277], "q = (0, 1/2, 1/2)": [51, 58, 59, 60, 76, 78, 80, 81, 102, 112, 114, 115, 146, 167, 169, 205, 210, 213, 220, 222, 237, 248, 258, 261], "q = (0, 1/2, 0)": [52, 54, 59, 63, 76, 77, 82, 83, 100, 105, 115, 118, 144, 167, 168, 204, 205, 216, 220, 222, 236, 247, 257, 260], "q = (1/2, 1/2, 1/2)": [55, 58, 62, 64, 65, 69, 75, 76, 91, 98, 103, 105, 134, 147, 150, 173, 176, 195, 215, 220, 222, 228, 231, 236], "q = (1/2, 1/2, 0)": [56, 56, 59, 62, 70, 71, 76, 77, 89, 96, 105, 105, 132, 144, 146, 175, 176, 194, 208, 212, 220, 223, 231, 246]}, "dispersion_cm-1": {"(ζ, 0, 0)": {"ζ = 0": [0, 0, 0, 40, 45, 58, 58, 69, 70, 85, 91, 101, 133, 145, 168, 174, 194, 202, 208, 209, 232, 233, 264, 283], "ζ = 1/8*": [21, 22, 23, 43, 47, 50, 59, 68, 78, 86, 91, 97, 136, 145, 171, 179, 197, 201, 209, 210, 230, 239, 265, 282], "ζ = 1/4*": [35, 40, 41, 44, 51, 52, 60, 66, 83, 90, 95, 97, 143, 146, 175, 190, 201, 203, 209, 214, 227, 247, 267, 278], "ζ = 3/8*": [39, 44, 51, 53, 56, 60, 60, 66, 86, 91, 99, 103, 146, 151, 179, 202, 203, 209, 210, 215, 225, 253, 268, 277], "ζ = 1/2": [41, 44, 55, 56, 57, 63, 63, 64, 88, 90, 103, 103, 146, 154, 180, 204, 210, 210, 211, 214, 224, 255, 268, 277]}, "(0, ζ, 0)": {"ζ = 0": [0, 0, 0, 40, 45, 57, 58, 69, 70, 84, 90, 97, 145, 145, 154, 191, 198, 206, 208, 226, 233, 234, 250, 281], "ζ = 1/8*": [-12, 22, 38, 45, 51, 57, 69, 75, 80, 81, 87, 92, 144, 153, 156, 193, 202, 209, 211, 227, 231, 234, 252, 275], "ζ = 1/4*": [-4, 42, 50, 55, 67, 71, 75, 83, 85, 91, 93, 104, 143, 158, 164, 197, 203, 214, 217, 227, 233, 238, 255, 265], "ζ = 3/8*": [36, 53, 59, 60, 73, 75, 80, 87, 94, 101, 106, 117, 144, 163, 169, 202, 204, 216, 219, 224, 236, 244, 257, 260], "ζ = 1/2": [52, 54, 59, 63, 76, 77, 82, 83, 100, 105, 115, 118, 144, 167, 168, 204, 205, 216, 220, 222, 236, 247, 257, 260]}, "(0, 0, ζ)": {"ζ = 0": [0, 0, 0, 40, 45, 58, 58, 69, 70, 85, 90, 97, 133, 152, 163, 174, 194, 199, 209, 220, 230, 234, 265, 293], "ζ = 1/8*": [8, 8, 12, 40, 44, 56, 59, 68, 71, 85, 90, 97, 133, 153, 163, 174, 194, 199, 209, 220, 230, 234, 265, 293], "ζ = 1/4*": [15, 16, 22, 37, 40, 53, 60, 68, 73, 84, 90, 96, 133, 153, 163, 174, 194, 199, 209, 220, 231, 234, 266, 293], "ζ = 3/8*": [22, 23, 32, 34, 36, 48, 61, 68, 75, 83, 89, 96, 133, 153, 163, 174, 195, 199, 208, 220, 231, 234, 266, 293], "ζ = 1/2": [27, 28, 30, 32, 40, 43, 62, 67, 76, 82, 89, 96, 133, 153, 163, 174, 195, 199, 208, 221, 231, 234, 266, 293]}}, "density_of_states": {"bin_width_cm-1": 20, "percent_of_modes": [1, 4, 13, 13, 14, 5, 1, 9, 4, 5, 13, 9, 7, 3, 0]}, "mean_frequency_cm-1": 139, "mean_frequency_by_element_cm-1": {"Sn": 93, "Se": 127, "S": 203}, "debye_temperature_of_the_mean_frequency_K": 266, "widest_gap_cm-1": 13, "branch_groups": [{"branches": 12, "range_cm-1": [0, 119], "kinetic_energy_percent": {"Sn": 81, "S": 10}}, {"branches": 12, "range_cm-1": [132, 293], "kinetic_energy_percent": {"S": 65, "Sn": 19, "Se": 16}}], "zero_point_energy_meV_per_atom": 25.8, "vibrational_free_energy_meV_per_atom": {"50 K": 25, "100 K": 18, "200 K": -7, "298 K": -43, "600 K": -198, "1000 K": -463}, "vibrational_entropy_J_per_K_mol_atoms": {"50 K": 6.9, "100 K": 16.6, "200 K": 30.7, "298 K": 40.0, "600 K": 57.0, "1000 K": 69.7}, "isochoric_heat_capacity_J_per_K_mol_atoms": {"50 K": 10.3, "100 K": 17.7, "200 K": 22.6, "298 K": 23.8, "600 K": 24.7, "1000 K": 24.8}, "isochoric_specific_heat_at_298_K_J_per_g_K": 0.293, "mean_on_site_force_constant_N_per_m": {"Sn": 81, "Se": 85, "S": 84}, "rms_displacement_along_one_axis_at_298_K_Å": null, "rms_displacement_along_one_axis_at_0_K_Å": null, "rms_displacement_by_axis_at_298_K_Å": null}, "ground_state": {"method": "r²SCAN+rVV10", "program": "dft", "energy_above_hull_meV_per_atom": 4, "magnetic_order": "none"}, "notes_on_the_results": {"notes": ["No mode is imaginary at the wavevectors that were calculated. Between them the interpolation dips to 14i cm⁻¹ in a few modes, which is probably its own error. Calculated directly at q = (0, 1/5, 0), where it gave 14i, the lowest mode is 34 cm⁻¹.", "The zone's boundary is listed only where a wave doubles the cell. The softest mode there has 75% of its kinetic energy on Sn, 14% on Se and 11% on S, and moves the atoms mostly along a. Sn moves furthest.", "The displacements are unsettled and may be far off, and the sums at 50 to 200 K are less sure than the rest, since they rest on the longest waves, which the interpolation makes too soft.", "The remaining notes are on the crystal's structure and ground state.", "At its size, the gap in r²SCAN+rVV10 is typically 20 to 40% too narrow, by our tests, and can be under half the real one."]}, "run_times": {"this_property": ["r²SCAN+rVV10 single point, 142 runs: from 11 s (8 atoms, 288 k-points) to 99 s (40 atoms, 60 k-points) on 16 vCPUs (AMD EPYC), summing to 66 min.", "r²SCAN DFPT permittivity and Born charges with their ground state (8 atoms, 100 k-points, 440-point k-mesh for the density and further k-points of its own for the field's response): 1.9 min on 16 vCPUs (AMD EPYC).", "phonopy, phonon spectrum and thermal properties from given force constants (8 atoms): 2 s on 4 vCPUs (Intel Xeon).", "phonopy, phonon density of states from given force constants (8 atoms): 2 s on 4 vCPUs (Intel Xeon).", "phonopy, phonon dispersion from given force constants (8 atoms): 2 s on 4 vCPUs (Intel Xeon).", "Together these used 18 vCPU-hours."]}}